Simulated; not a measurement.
{"series": "Core levels after a step on several surfaces: first SiH(NMe₂)₃ binds at X–H and loses NMe₂ as HNMe₂; and in this step H₂O replaces the grafted group's NMe₂ with OH, releasing HNMe₂", "what_changes": "the surface", "about": "These values are gathered from the members' own records, and the series may have further members that aren't given here. A pair of members is compared in the methods that have both. The methods disagree on it if two put it in opposite orders, each by more than any stated margin, and it's otherwise too close to tell if one is within that margin. Signs are counted likewise. A percentage is null where the mean size is within the margin. Agreement between methods doesn't show that they're right.", "quantities": [{"quantity": "Si 2p3/2 binding energy from the clean face's vacuum level, in eV", "methods_and_checks": ["Plane-wave PAW DFT in VASP 6.6.1, as the difference of total energies with and without a core hole, corrected on a surface for the hole's periodic images. Each functional takes the same structure, which r²SCAN+rVV10 in our DFT code relaxed, mostly from a learned potential's proposal. Each element's binding energies are tied to one measured line, so the functionals' agreement on their size shows little, and it's their changes between members that test them. The runs have a frozen core, and on our test molecules r²SCAN's 2p shifts of Al, Si, P and S were on average 6 to 7% larger than all-electron PySCF's, by up to 0.6 eV, and some metals' were off by as large a share or more. A small shift whose initial- and final-state parts nearly cancel can be off by a larger one. A member with unlike atoms of an element gives the sort that its note names. Unless the quantity names an element, that atom can be of another element from one member to the next, as the one that binds comes first. Outside metals each face has its own zero, its vacuum level, so a change of binding energy between faces includes that of their potentials, and spectra wouldn't show it as it stands. Members can differ in their site and coverage, and their own records have the known errors."], "members": [{"member": "amorphous SiO₂ with 4.1 OH per nm²", "note": "2p3/2 of Si in C2H8NOSi, bonded to H, O and N, and to O of the surface; its sort is unchecked against measurements", "r²SCAN": 107.52, "HSE06": 107.57, "PBEsol": 107.36}, {"member": "α-cristobalite SiO₂(101) with 4.9 single silanols per nm²", "note": "2p3/2 of Si in C2H8NOSi, bonded to H, O and N, and to O of the surface; its own record has a doubt; its sort is unchecked against measurements", "r²SCAN": 107.57, "HSE06": 107.62, "PBEsol": 107.42}], "agreement": {"margin": 0.1, "all methods": {"on_each_member's_sign": {"agree": 2, "disagree": 0}, "on_each_pair's_order": {"agree": 0, "disagree": 0, "too_close_to_tell": 1}}, "HSE06 against r²SCAN": {"on_each_member's_sign": {"agree": 2, "disagree": 0}, "on_each_pair's_order": {"agree": 0, "disagree": 0, "too_close_to_tell": 1}, "mean_difference": 0.05, "mean_absolute_difference_as_percent_of_the_mean_size": 0.0, "mean_absolute_difference_in_changes_between_members_as_percent_of_their_mean_size": null}, "PBEsol against r²SCAN": {"on_each_member's_sign": {"agree": 2, "disagree": 0}, "on_each_pair's_order": {"agree": 0, "disagree": 0, "too_close_to_tell": 1}, "mean_difference": -0.155, "mean_absolute_difference_as_percent_of_the_mean_size": 0.1, "mean_absolute_difference_in_changes_between_members_as_percent_of_their_mean_size": null}}}, {"quantity": "O 1s binding energy from the clean face's vacuum level, in eV", "methods_and_checks": ["Plane-wave PAW DFT in VASP 6.6.1, as the difference of total energies with and without a core hole, corrected on a surface for the hole's periodic images. Each functional takes the same structure, which r²SCAN+rVV10 in our DFT code relaxed, mostly from a learned potential's proposal. Each element's binding energies are tied to one measured line, so the functionals' agreement on their size shows little, and it's their changes between members that test them. The runs have a frozen core, and on our test molecules r²SCAN's 2p shifts of Al, Si, P and S were on average 6 to 7% larger than all-electron PySCF's, by up to 0.6 eV, and some metals' were off by as large a share or more. A small shift whose initial- and final-state parts nearly cancel can be off by a larger one. A member with unlike atoms of an element gives the sort that its note names. Unless the quantity names an element, that atom can be of another element from one member to the next, as the one that binds comes first. Outside metals each face has its own zero, its vacuum level, so a change of binding energy between faces includes that of their potentials, and spectra wouldn't show it as it stands. Members can differ in their site and coverage, and their own records have the known errors."], "members": [{"member": "amorphous SiO₂ with 4.1 OH per nm²", "note": "1s of O in C2H8NOSi, bonded to H and Si; its sort is unchecked against measurements", "r²SCAN": 538.06, "HSE06": 538.04, "PBEsol": 538.03}, {"member": "α-cristobalite SiO₂(101) with 4.9 single silanols per nm²", "note": "1s of O in C2H8NOSi, bonded to H and Si; its own record has a doubt; its sort is unchecked against measurements", "r²SCAN": 538.36, "HSE06": 538.34, "PBEsol": 538.34}], "agreement": {"margin": 0.1, "all methods": {"on_each_member's_sign": {"agree": 2, "disagree": 0}, "on_each_pair's_order": {"agree": 1, "disagree": 0}}, "HSE06 against r²SCAN": {"on_each_member's_sign": {"agree": 2, "disagree": 0}, "on_each_pair's_order": {"agree": 1, "disagree": 0}, "mean_difference": -0.02, "mean_absolute_difference_as_percent_of_the_mean_size": 0.0, "mean_absolute_difference_in_changes_between_members_as_percent_of_their_mean_size": 0.0}, "PBEsol against r²SCAN": {"on_each_member's_sign": {"agree": 2, "disagree": 0}, "on_each_pair's_order": {"agree": 1, "disagree": 0}, "mean_difference": -0.025, "mean_absolute_difference_as_percent_of_the_mean_size": 0.0, "mean_absolute_difference_in_changes_between_members_as_percent_of_their_mean_size": 3.3}}}, {"quantity": "N 1s binding energy from the clean face's vacuum level, in eV", "methods_and_checks": ["Plane-wave PAW DFT in VASP 6.6.1, as the difference of total energies with and without a core hole, corrected on a surface for the hole's periodic images. Each functional takes the same structure, which r²SCAN+rVV10 in our DFT code relaxed, mostly from a learned potential's proposal. Each element's binding energies are tied to one measured line, so the functionals' agreement on their size shows little, and it's their changes between members that test them. The runs have a frozen core, and on our test molecules r²SCAN's 2p shifts of Al, Si, P and S were on average 6 to 7% larger than all-electron PySCF's, by up to 0.6 eV, and some metals' were off by as large a share or more. A small shift whose initial- and final-state parts nearly cancel can be off by a larger one. A member with unlike atoms of an element gives the sort that its note names. Unless the quantity names an element, that atom can be of another element from one member to the next, as the one that binds comes first. Outside metals each face has its own zero, its vacuum level, so a change of binding energy between faces includes that of their potentials, and spectra wouldn't show it as it stands. Members can differ in their site and coverage, and their own records have the known errors."], "members": [{"member": "amorphous SiO₂ with 4.1 OH per nm²", "note": "1s of N in C2H8NOSi, bonded to 2 C and Si; its sort is unchecked against measurements", "r²SCAN": 404.17, "HSE06": 404.21, "PBEsol": 404.28}, {"member": "α-cristobalite SiO₂(101) with 4.9 single silanols per nm²", "note": "1s of N in C2H8NOSi, bonded to 2 C and Si; its own record has a doubt; its sort is unchecked against measurements", "r²SCAN": 404.22, "HSE06": 404.26, "PBEsol": 404.35}], "agreement": {"margin": 0.1, "all methods": {"on_each_member's_sign": {"agree": 2, "disagree": 0}, "on_each_pair's_order": {"agree": 0, "disagree": 0, "too_close_to_tell": 1}}, "HSE06 against r²SCAN": {"on_each_member's_sign": {"agree": 2, "disagree": 0}, "on_each_pair's_order": {"agree": 0, "disagree": 0, "too_close_to_tell": 1}, "mean_difference": 0.04, "mean_absolute_difference_as_percent_of_the_mean_size": 0.0, "mean_absolute_difference_in_changes_between_members_as_percent_of_their_mean_size": null}, "PBEsol against r²SCAN": {"on_each_member's_sign": {"agree": 2, "disagree": 0}, "on_each_pair's_order": {"agree": 0, "disagree": 0, "too_close_to_tell": 1}, "mean_difference": 0.12, "mean_absolute_difference_as_percent_of_the_mean_size": 0.0, "mean_absolute_difference_in_changes_between_members_as_percent_of_their_mean_size": null}}}, {"quantity": "C 1s binding energy from the clean face's vacuum level, in eV", "methods_and_checks": ["Plane-wave PAW DFT in VASP 6.6.1, as the difference of total energies with and without a core hole, corrected on a surface for the hole's periodic images. Each functional takes the same structure, which r²SCAN+rVV10 in our DFT code relaxed, mostly from a learned potential's proposal. Each element's binding energies are tied to one measured line, so the functionals' agreement on their size shows little, and it's their changes between members that test them. The runs have a frozen core, and on our test molecules r²SCAN's 2p shifts of Al, Si, P and S were on average 6 to 7% larger than all-electron PySCF's, by up to 0.6 eV, and some metals' were off by as large a share or more. A small shift whose initial- and final-state parts nearly cancel can be off by a larger one. A member with unlike atoms of an element gives the sort that its note names. Unless the quantity names an element, that atom can be of another element from one member to the next, as the one that binds comes first. Outside metals each face has its own zero, its vacuum level, so a change of binding energy between faces includes that of their potentials, and spectra wouldn't show it as it stands. Members can differ in their site and coverage, and their own records have the known errors."], "members": [{"member": "amorphous SiO₂ with 4.1 OH per nm²", "note": "1s of C in C2H8NOSi, bonded to 3 H and N; its sort is unchecked against measurements", "r²SCAN": 291.32, "HSE06": 291.35, "PBEsol": 291.26}, {"member": "α-cristobalite SiO₂(101) with 4.9 single silanols per nm²", "note": "1s of C in C2H8NOSi, bonded to 3 H and N; its own record has a doubt; its sort is unchecked against measurements", "r²SCAN": 291.29, "HSE06": 291.31, "PBEsol": 291.24}], "agreement": {"margin": 0.1, "all methods": {"on_each_member's_sign": {"agree": 2, "disagree": 0}, "on_each_pair's_order": {"agree": 0, "disagree": 0, "too_close_to_tell": 1}}, "HSE06 against r²SCAN": {"on_each_member's_sign": {"agree": 2, "disagree": 0}, "on_each_pair's_order": {"agree": 0, "disagree": 0, "too_close_to_tell": 1}, "mean_difference": 0.025, "mean_absolute_difference_as_percent_of_the_mean_size": 0.0, "mean_absolute_difference_in_changes_between_members_as_percent_of_their_mean_size": null}, "PBEsol against r²SCAN": {"on_each_member's_sign": {"agree": 2, "disagree": 0}, "on_each_pair's_order": {"agree": 0, "disagree": 0, "too_close_to_tell": 1}, "mean_difference": -0.055, "mean_absolute_difference_as_percent_of_the_mean_size": 0.0, "mean_absolute_difference_in_changes_between_members_as_percent_of_their_mean_size": null}}}, {"quantity": "shift from the substrate's own line, of a surface atom that the species has changed, in eV", "methods_and_checks": ["Plane-wave PAW DFT in VASP 6.6.1, as the difference of total energies with and without a core hole, corrected on a surface for the hole's periodic images. Each functional takes the same structure, which r²SCAN+rVV10 in our DFT code relaxed, mostly from a learned potential's proposal. Each element's binding energies are tied to one measured line, so the functionals' agreement on their size shows little, and it's their changes between members that test them. The runs have a frozen core, and on our test molecules r²SCAN's 2p shifts of Al, Si, P and S were on average 6 to 7% larger than all-electron PySCF's, by up to 0.6 eV, and some metals' were off by as large a share or more. A small shift whose initial- and final-state parts nearly cancel can be off by a larger one. A member with unlike atoms of an element gives the sort that its note names. Unless the quantity names an element, that atom can be of another element from one member to the next, as the one that binds comes first. Outside metals each face has its own zero, its vacuum level, so a change of binding energy between faces includes that of their potentials, and spectra wouldn't show it as it stands. Members can differ in their site and coverage, and their own records have the known errors."], "members": [{"member": "amorphous SiO₂ with 4.1 OH per nm²", "note": "1s of surface O bonded to Si, and to Si of the species; its sort is unchecked against measurements", "r²SCAN": -0.29, "HSE06": -0.28, "PBEsol": -0.26}, {"member": "α-cristobalite SiO₂(101) with 4.9 single silanols per nm²", "note": "1s of surface O bonded to Si, and to Si of the species; its own record has a doubt; its sort is unchecked against measurements", "r²SCAN": -0.15, "HSE06": -0.17, "PBEsol": -0.12}], "agreement": {"margin": 0.1, "all methods": {"on_each_member's_sign": {"agree": 2, "disagree": 0}, "on_each_pair's_order": {"agree": 1, "disagree": 0}}, "HSE06 against r²SCAN": {"on_each_member's_sign": {"agree": 2, "disagree": 0}, "on_each_pair's_order": {"agree": 1, "disagree": 0}, "mean_difference": -0.005, "mean_absolute_difference_as_percent_of_the_mean_size": 6.8, "mean_absolute_difference_in_changes_between_members_as_percent_of_their_mean_size": 21.4}, "PBEsol against r²SCAN": {"on_each_member's_sign": {"agree": 2, "disagree": 0}, "on_each_pair's_order": {"agree": 1, "disagree": 0}, "mean_difference": 0.03, "mean_absolute_difference_as_percent_of_the_mean_size": 13.6, "mean_absolute_difference_in_changes_between_members_as_percent_of_their_mean_size": 0.0}}}]}